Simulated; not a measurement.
{"formula": "Rb2TlNp2O7", "space_group": "P-1", "property": "Bader charges", "method": {"name": "r²SCAN+U (U = 1 eV on Np), with Bader's analysis of the density", "program": "our DFT code", "known_error": "In our tests on over 100 crystals, our DFT code's and VASP's mean charges of an element differed by 0.01 e in the median, and by about 0.3 e at most, in perchlorates, where our DFT code's match a calculation with all the electrons."}, "notes": ["Sites are numbered by element in the order of the structure's list, and are given only where an element's atoms differ by 0.05 e or more.", "A Bader charge is not an oxidation state: in a salt it's usually smaller, and in an alloy it also counts how the atoms share the space.", "Our own script averages the atoms' charges, and gives any maximum of the density on a bond between two like atoms of a non-metal or metalloid to those atoms.", "The values leave out spin–orbit coupling.", "The remaining notes are on the crystal's structure and ground state.", "The ground state's moments on neptunium are the spins alone, without the orbital moments that spin–orbit coupling brings. The real moments on neptunium, and their order, may be quite different, or they may vanish.", "With spin–orbit coupling a gap in r²SCAN+U is usually too narrow, so it needn't be nearer the real one than the gap without.", "r²SCAN+U can choose the wrong magnetic order, or give one to a crystal that really has none.", "With a U, an order of the f orbitals can distort a crystal far more than it really does."], "structure": {"cell": {"a": 6.139, "b": 6.144, "c": 11.686, "alpha": 89.85, "beta": 74.94, "gamma": 89.98}, "sites": [["Rb", "2i", 0.0595, 0.25, 0.3804], ["Rb", "2i", 0.4404, 0.2495, 0.6193], ["Tl", "2i", 0.2505, 0.2505, 0.0001], ["Np", "2i", 0.1554, 0.7505, 0.188], ["Np", "2i", 0.3468, 0.7494, 0.8075], ["O", "2i", 0.0687, 0.7526, 0.3572], ["O", "2i", 0.1069, 0.9876, 0.8096], ["O", "2i", 0.1078, 0.512, 0.8099], ["O", "2i", 0.2466, 0.7484, 0.0102], ["O", "2i", 0.4152, 0.4892, 0.1898], ["O", "2i", 0.4163, 0.0134, 0.19], ["O", "2i", 0.434, 0.7493, 0.6334]], "relaxed_in": "r²SCAN+U (U = 1 eV on Np)", "starting_structure": "a calculated one from the Alexandria database"}, "values": {"mean_charges_e": {"Rb": 0.86, "Tl": 0.76, "Np": 2.75, "O": -1.14}, "charges_of_unlike_sites_e": {"Np1": 2.69, "Np2": 2.81, "O1": -1.1, "O2": -1.16, "O3": -1.16, "O4": -1.11, "O5": -1.16, "O6": -1.16, "O7": -1.13}, "mean_basin_volumes_Å3": {"Rb": 26.0, "Tl": 25.1, "Np": 14.6, "O": 15.1}}, "ground_state": {"method": "r²SCAN+U", "program": "our DFT code", "energy_above_hull_meV_per_atom": 42, "magnetic_order": "antiferromagnetic"}, "notes_on_the_results": {"notes": ["The remaining notes are on the crystal's structure and ground state.", "The crystal's structure is within 0.1 Å of space group Cmcm.", "The crystal's relaxation began in space group I4/mmm with 12 atoms in the primitive cell, and didn't keep that symmetry."]}, "run_times": {"this_property": ["Our DFT code, r²SCAN+U single point with Bader charges (24 atoms, 96 k-points, spin-polarised): 5.2 min on 16 vCPUs (Intel Xeon)."]}}